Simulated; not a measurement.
{"formula": "Rb2Ce2TiSe6", "space_group": "C2/m", "property": "magnetic ground state among collinear orders", "method": {"name": "r²SCAN+rVV10", "program": "dft", "known_error": "On compounds of Ce, Yb and the actinides in our tests, it told rightly whether a magnet has a net moment or is an antiferromagnet in 29 of 41, and gave moments to 30 of 43 that have no magnetic order. Its competing phases and elements may have used any of our builds. Put on one zero, their energies agreed within 0.13 meV per atom in nine of ten, but about one magnetic run in fifty ended in another state."}, "notes": ["The moments are spins alone, and a site's is that within a sphere whose radius is about 0.4 of its atom's shortest bond.", "The polarisation is averaged over about 0.1 eV.", "r²SCAN leaves the 4f electron of trivalent Ce at the Fermi level, which can make an insulator a metal. A partly filled 4f shell has several states in r²SCAN, and a calculation can end in one that is up to 0.1 eV per atom above the lowest.", "r²SCAN+rVV10 can give a metal moments that are too large, or that the real one lacks, and can choose the wrong order.", "The moment on Ce is the spin alone, without the orbital moment, which opposes the spin and is usually larger."], "caution": "Some of these results are doubtful; see the notes after them.", "values": {"magnetic_order": "ferromagnetic", "kind_of_order_is_decided_in_this_method": false, "net_moment_μB_per_formula_unit": 2.0, "magnetisation_T": 0.066, "site_moments_μB": {"Ce": 0.97, "Ti": 0.08}, "spin_polarisation_at_fermi_level_percent": 97, "whole_band_gap_of_the_insulating_spin_eV": 1.49, "list_of_orders": [{"order": "parallel spins", "energy_meV_per_magnetic_atom": 0}, {"order": "spins opposed in none of the Ce–Ce pairs at 4.10 Å, none at 4.16 Å and all at 8.32 Å", "energy_meV_per_magnetic_atom": 0.1}, {"order": "spins opposed in all of the Ce–Ce pairs at 4.10 Å, all at 4.16 Å and all at 8.32 Å", "energy_meV_per_magnetic_atom": 0.8}, {"order": "spins opposed in all of the Ce–Ce pairs at 4.10 Å, all at 4.16 Å and none at 8.32 Å", "energy_meV_per_magnetic_atom": 0.8}]}, "structure": {"cell": {"a": 7.227, "b": 12.313, "c": 8.373, "beta": 107.54}, "sites": [["Rb", "4g", 0, 0.1751, 0], ["Ce", "4h", 0, 0.3333, 0.5], ["Ti", "2c", 0, 0, 0.5], ["Se", "4i", 0.2282, 0, 0.3099], ["Se", "8j", 0.218, 0.149, 0.6922]], "relaxed_in": "r²SCAN+rVV10", "starting_structure": "a calculated one from the Alexandria database"}, "ground_state": {"method": "r²SCAN+rVV10", "program": "dft", "energy_above_hull_meV_per_atom": 80}, "notes_on_the_results": {"notes": ["By their coarse meshes of k-points, the list's energies can be several meV off.", "The magnetic order is undecided, since the lowest states are too close to rank with confidence. One of them has opposed spins and no net moment, and the values are for another.", "This is the lowest state found from 11 collinear starts. The list's distances and energies, per Ce, are from rougher runs with fewer k-points, on the structure relaxed from parallel spins. With the full k-points, and relaxed only where that promised a gain, the best other state lies 0.2 meV per Ce higher. The list leaves out further states, from +0.8 up.", "It is a half-metal, with its gap in the minority spin."]}}